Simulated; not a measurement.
{"formula": "(PCl4)(Cl3)", "space_group": "P-42_1m", "property": "effective masses", "method": {"name": "r²SCAN+rVV10 without spin–orbit coupling or phonons, as the bare bands' conductivity masses, averaged over each edge's carriers at 300 K", "program": "The DFT code and BoltzTraP2 26.3.1"}, "notes": ["A carrier's mass is the harmonic mean over directions.", "The distance to the next band is the least at one k-point, among the states within 0.1 eV of the edge.", "A density-of-states mass gives the effective density of states at 300 K, and can lie under the conductivity mass where a band isn't parabolic.", "Coordinates of k are in the reciprocal axes of the conventional cell.", "The remaining notes are on the crystal's structure and ground state.", "DFT overbinds the Cl₃⁻ ion. In our test of the free ion, Cl⁻ and Cl₂ bind by 1.07 eV in CCSD(T), but by 1.50 in r²SCAN and 1.29 in HSE06. So a crystal that holds it can seem more stable than it is, by about that difference for each ion. In our tests on three salts of Br₃⁻ and I₃⁻, which are measured from the solid halogens, r²SCAN and HSE06 differed by under 0.1 eV, against 0.6 to 0.7 for those of F₃⁻.", "In a crystal of molecules, the gap in r²SCAN+rVV10 was typically 35 to 45% narrower than by G₀W₀ in our tests."], "caution": "Some of these results are doubtful; see the notes after them.", "values": {"electron_mass_mₑ": 2.6, "electron_masses_by_direction_mₑ": {"in the ab plane": 2.1, "along c": 5.5}, "electron_density_of_states_mass_mₑ": 2.5, "effective_density_of_conduction_states_at_300_K_per_cm3": 9.9e+19, "conduction_bottom_at": "Z", "distance_to_the_next_conduction_band_eV": 0.12, "hole_mass_mₑ": 23, "hole_masses_by_direction_mₑ": {"in the ab plane": 22, "along c": 24}, "hole_density_of_states_mass_mₑ": 20, "effective_density_of_valence_states_at_300_K_per_cm3": 2.2e+21, "valence_top_at": "Γ", "distance_to_the_next_valence_band_eV": 0.0}, "structure": {"cell": {"a": 9.095, "c": 5.62}, "sites": [["P", "2a", 0, 0, 0], ["Cl", "2c", 0, 0.5, 0.3371], ["Cl", "4e", 0.1788, 0.6788, 0.3383], ["Cl", "8f", 0.076, 0.8461, 0.7902]], "relaxed_in": "r²SCAN+rVV10", "starting_structure": "a calculated one, made by putting other elements into a structure from the Materials Project or the Crystallography Open Database and relaxing it with the learned potential PET-OMat"}, "ground_state": {"method": "r²SCAN+rVV10", "program": "dft", "energy_above_hull_meV_per_atom": 0, "magnetic_order": "none"}, "notes_on_the_results": {"notes": ["With spin–orbit coupling the valence top is at a point near k = (0.33, 0, 0.5), so the holes' masses may differ from these.", "The remaining notes are on the crystal's structure and ground state.", "The crystal's relaxation moved far from the starting structure."], "on_the_method": {"known_error": "We have no test on crystals of molecules or on bands as narrow as its holes', whose masses depend strongly on the functional, and whose real carriers often hop as small polarons."}}, "run_times": {"this_property": ["r²SCAN+rVV10 single point with band energies, 5 runs (16 atoms, 24 k-points): from 12 s (bands at 24 k-points) to 54 s (bands at 320 k-points) on 16 vCPUs (Intel Xeon), summing to 2.5 min.", "BoltzTraP2, band interpolation and Boltzmann transport (16 atoms, 8 bands, 168 irreducible k-points): 5 s on 4 vCPUs (Intel Xeon).", "Together these used 41 vCPU-minutes."]}}